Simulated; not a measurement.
{"formula": "CsNaTiBr6", "space_group": "P312", "property": "band gap", "method": {"name": "HSE06, without phonons or spin–orbit coupling, but for the values that name the coupling", "program": "dft", "known_error": "We have no test on such crystals, and in our tests on other compounds of early transition metals HSE06 was usually wider than the measured gap, mostly an edge of absorption, by 0.4 to 1.0 eV."}, "notes": ["Coordinates of k are in the reciprocal axes of the conventional cell."], "values": {"band_gap_eV": 2.95, "gap_type": "direct", "valence_top_at": "M", "conduction_bottom_at": "M", "least_direct_gap_eV": 2.95, "band_gap_with_spin_orbit_eV": 2.88}, "structure": {"cell": {"a": 7.1, "c": 7.784}, "sites": [["Cs", "1a", 0, 0, 0], ["Na", "1d", "1/3", "2/3", 0.5], ["Ti", "1f", "2/3", "1/3", 0.5], ["Br", "6l", 0.3854, 0.0396, 0.6889]], "relaxed_in": "r²SCAN+rVV10", "starting_structure": "a calculated one from the Alexandria database"}, "ground_state": {"method": "r²SCAN+rVV10", "program": "dft", "energy_above_hull_meV_per_atom": 83, "band_gap_eV": 2.02, "magnetic_order": "none"}, "notes_on_the_results": {"notes": ["The valence bands are as high at a point near k = (0.33, 0.33, 0.42), to within 0.01 eV.", "The conduction bands are as low at Γ, to within 0.01 eV.", "The gap with spin–orbit coupling is HSE06's, less the 0.07 eV that the coupling takes from the gap in r²SCAN on this structure."]}, "run_times": {"this_property": ["HSE06 single point with band energies (9 atoms, 48 k-points, bands at 3 k-points): 56 s on 16 vCPUs (Intel Xeon).", "r²SCAN single point, 2 runs (9 atoms): 13 s (48 k-points) and 20 s (150 k-points) on 4 vCPUs (Intel Xeon).", "r²SCAN single point with band energies, 2 runs (9 atoms, 48 k-points): 12 s (bands at 15 k-points) and 16 s (bands at 34 k-points) on 4 vCPUs (Intel Xeon).", "r²SCAN+SOC single point with band energies (9 atoms, 48 k-points, with a search for the band edges over many further k-points): 34 s on 16 vCPUs (Intel Xeon).", "Together these used 28 vCPU-minutes.", "Of these, the runs added for a study of the band edges with spin–orbit coupling (methods run: r²SCAN, r²SCAN+SOC) used 13 vCPU-minutes.", "A calculation may also rest on runs that weren't added for it."]}}